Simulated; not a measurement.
{"formula": "MnF2", "space_group": "P4_2/mnm", "property": "dielectric response", "method": {"name": "r²SCAN+U (U = 1.7 eV on Mn) finite displacements for the vibrations and the Born charges, by forces and Berry phases, and HSE06 perturbation theory for the electronic permittivity, at 0 K, in its magnetic order", "program": "dft", "known_error": "In our tests of this method on magnetic insulators in which HSE06 gave a value, most of them with a U, the electronic permittivity was typically 5% from the measured one (12 crystals, whose mean errors reached 10%), and the static one typically 7% (15, many measured at room temperature, whose mean errors reached 21%)."}, "notes": ["Perturbation theory here doesn't take r²SCAN with spin, so the electronic permittivity is HSE06's, on the same structure.", "The indices and the reflectance, at normal incidence, hold well below the gap and above the vibrations, and the polarisability is by Clausius and Mossotti's relation. A single permittivity is a mean over directions, and the single index and the reflectance follow from the mean electronic permittivity. The principal indices are listed lowest first, and the birefringence is their spread.", "Tensors have x along a and y in the plane of a and b, and a Born tensor is that of the atom at its site's listed position, with a row for each direction of the field.", "The listed frequencies are harmonic, at Γ and transverse, with each degenerate set given once. Stability away from Γ wasn't calculated.", "The remaining notes are on the crystal's structure and ground state.", "In our tests on five chlorides and bromides, the gap in r²SCAN with a U was up to 1.5 eV too narrow. We have tested no fluoride, whose gap may be several eV too narrow.", "r²SCAN+U can choose the wrong magnetic order, or give one to a crystal that really has none."], "structure": {"cell": {"a": 4.887, "c": 3.319}, "sites": [["Mn", "2a", 0, 0, 0], ["F", "4f", 0.3051, 0.3051, 0]], "relaxed_in": "r²SCAN+U (U = 1.7 eV on Mn)", "starting_structure": "a measured one from the Crystallography Open Database"}, "values": {"static_permittivity": 7.31, "electronic_permittivity": 2.28, "ionic_permittivity": 5.04, "refractive_index": 1.51, "principal_refractive_indices": [1.5, 1.5, 1.528], "birefringence": 0.028, "reflectance_below_the_gap": 0.041, "electronic_polarisability_Å3_per_formula_unit": 2.83, "static_permittivity_tensor": [[7.66, 0, 0], [0, 7.66, 0], [0, 0, 6.63]], "electronic_permittivity_tensor": [[2.25, 0, 0], [0, 2.25, 0], [0, 0, 2.33]], "born_charges_e": [{"site": "Mn", "mean": 2.34, "tensor": [[2.25, 0.17, 0], [0.17, 2.25, 0], [0, 0, 2.52]]}, {"site": "F", "mean": -1.17, "tensor": [[-1.13, -0.42, 0], [-0.42, -1.13, 0], [0, 0, -1.26]]}], "infrared_active_frequencies_cm-1": [152, 255, 286, 358], "permittivity_that_each_adds": [2.43, 0.05, 1.43, 1.13], "other_optical_frequencies_cm-1": [51, 118, 218, 238, 324, 334, 475], "highest_polar_longitudinal_frequency_cm-1": 495}, "measured": ["The measured highest Raman-active phonon that isn't an LO mode is 476 cm⁻¹, at room temperature, by Raman scattering, on a single crystal (Porto et al., Physical Review, 1967).", "The measured electronic permittivity is 2.25, along c, from 5 to 300 K, by infrared reflectivity, on a single crystal (Schleck et al., arXiv:0910.3137, 2009).", "The measured birefringence is 0.029, for light of 632 nm (quoted by Liu, thesis, 2012).", "A measured frequency includes anharmonicity, which a harmonic one leaves out, and a mode that the measurement doesn't see can lie higher.", "Measured: electronic permittivity 2.25 (rutile, single crystal, along c, infrared reflectivity).", "Measured: highest zone-centre phonon 476 cm⁻¹ (rutile, single crystal, 298 K, B2g, highest Raman-active mode; infrared modes not listed, Raman scattering).", "Measured: highest zone-centre phonon 480.5 cm⁻¹ (rutile, antiferromagnetic, 5 K, Raman scattering).", "Measured: refractive index 1.4 (single crystal, at 6000 nm).", "Measured: refractive index 1.476 (rutile, single crystal)."], "ground_state": {"method": "r²SCAN+U", "program": "dft", "energy_above_hull_meV_per_atom": 0, "magnetic_order": "antiferromagnetic"}, "notes_on_the_results": {"notes": ["Of the 5.04 that the ions add to the mean permittivity, 2.43 comes from the vibration at 152 cm⁻¹ (kinetic energy 75% F and 25% Mn), 1.43 from that at 286 cm⁻¹ (59% F and 41% Mn) and 1.13 from that at 358 cm⁻¹ (82% F and 18% Mn). The polar vibrations' mean frequency, weighted by what each adds and taken over inverse squares, is 195 cm⁻¹.", "The lowest optical vibration's kinetic energy is 100% F, and the highest one's 100% F.", "The structure's symmetry forbids piezoelectricity.", "For comparison, the crystal was relaxed again and calculated wholly in PBEsol, with a U of 3.9 eV on Mn. Its volume there is 0.3% larger. That gives a mean electronic permittivity of 2.48 and a static one of 7.83, with the lowest vibration at 53 cm⁻¹. That relaxation, and any run in PBEsol with phonons or Berry phases, count in this record's times, but not in its values."]}, "run_times": {"this_property": ["r²SCAN+U finite-difference Γ-point phonons with their ground state (6 atoms, 175 k-points, spin-polarised): 66 s on 16 vCPUs (AMD EPYC).", "r²SCAN+U single point with Berry-phase polarisation, 6 runs (6 atoms, 175 k-points, spin-polarised): 15 to 92 s each on 4 vCPUs (AMD EPYC), summing to 3.8 min.", "HSE06 single point (6 atoms, 45 k-points, spin-polarised): 9 s on 16 vCPUs (AMD EPYC).", "HSE06 DFPT permittivity and Born charges with their ground state (6 atoms, 45 k-points, 96-point k-mesh for the field's response in a reduced basis, 360-point k-mesh for the sum of the electric susceptibility, 36-point k-mesh for the exact exchange in that response, spin-polarised): 9.4 min on 16 vCPUs (AMD EPYC).", "PBEsol+U single point, 2 runs (6 atoms, spin-polarised): 6 s (175 k-points) and 12 s (448 k-points) on 4 vCPUs (Intel Xeon).", "PBEsol+U relaxation (6 atoms, 175 k-points, spin-polarised, 5 steps): 18 s on 4 vCPUs (Intel Xeon).", "PBEsol+U single point with band energies, 2 runs (6 atoms, 448 k-points, spin-polarised): 16 s (bands at 39 k-points) and 22 s (bands at 141 k-points) on 4 vCPUs (Intel Xeon).", "PBEsol+U DFPT Γ-point phonons, permittivity and Born charges with their ground state (6 atoms, 175 k-points, spin-polarised): 49 s on 16 vCPUs (AMD EPYC).", "Together these used 3.4 vCPU-hours."]}}